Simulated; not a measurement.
{"formula": "Sr4Al6O12(SO4)", "space_group": "I-43m", "property": "Raman spectrum", "method": {"name": "harmonic modes at Γ, from force constants, Born charges and Raman tensors by perturbation theory in r²SCAN, with Placzek's formula for a powder's areas at 532 nm and 300 K, off resonance", "program": "The DFT code, with our own scripts for the modes, their symmetries and their areas", "known_error": "In our tests on 40 insulators, half of 110 measured Raman lines were met within 1.4%, and nine in ten within 7%; none of those crystals had an imaginary mode at Γ."}, "notes": ["Strongest means of largest area. Widths aren't calculated, and a narrow line may stand taller.", "Only a few kinds of bond are examined in naming a mode's motion, so it may also stretch others.", "The remaining notes are on the crystal's structure and ground state.", "The gap in r²SCAN is typically 20 to 30% too narrow, by our tests."], "caution": "Some of these results are doubtful; see the notes after them.", "values": {"lines_allowed_by_symmetry": 22, "strongest_line_cm-1": null, "strongest_line_percent_of_area": null, "strongest_line_efficiency_1e-9_per_cm_per_sr": null, "total_efficiency_1e-9_per_cm_per_sr": null, "lines": [{"frequency_cm-1": 82, "symmetry": "T2", "area_percent_of_strongest": null, "kinetic_energy_and_motion": "Sr 48%, O 30%"}, {"frequency_cm-1": 96, "symmetry": "A1", "area_percent_of_strongest": null, "kinetic_energy_and_motion": "Sr 69%, O 31%"}, {"frequency_cm-1": 122, "symmetry": "E", "area_percent_of_strongest": null, "kinetic_energy_and_motion": "Sr 100%"}, {"frequency_cm-1": 134, "symmetry": "T2", "area_percent_of_strongest": null, "kinetic_energy_and_motion": "O 68%, Sr 19%"}, {"frequency_cm-1": 147, "symmetry": "A1", "area_percent_of_strongest": null, "kinetic_energy_and_motion": "O 69%, Sr 31%"}, {"frequency_cm-1": 154, "symmetry": "T2", "area_percent_of_strongest": null, "kinetic_energy_and_motion": "Sr 49%, O 37%"}, {"frequency_cm-1": 166, "symmetry": "T2", "area_percent_of_strongest": null, "kinetic_energy_and_motion": "O 48%, Sr 37%"}, {"frequency_cm-1": 294, "symmetry": "T2", "area_percent_of_strongest": null, "kinetic_energy_and_motion": "O 99%"}, {"frequency_cm-1": 333, "symmetry": "E", "area_percent_of_strongest": null, "kinetic_energy_and_motion": "O 99%"}, {"frequency_cm-1": 373, "symmetry": "A1", "area_percent_of_strongest": null, "kinetic_energy_and_motion": "O 100%"}, {"frequency_cm-1": 378, "symmetry": "T2", "area_percent_of_strongest": null, "kinetic_energy_and_motion": "O 64%, Al 36%"}, {"frequency_cm-1": 380, "symmetry": "T2", "area_percent_of_strongest": null, "kinetic_energy_and_motion": "O 83%, Al 16%"}, {"frequency_cm-1": 401, "symmetry": "E", "area_percent_of_strongest": null, "kinetic_energy_and_motion": "O 98%"}, {"frequency_cm-1": 425, "symmetry": "E", "area_percent_of_strongest": null, "kinetic_energy_and_motion": "O 98%; bends SO₄ groups"}, {"frequency_cm-1": 482, "symmetry": "E", "area_percent_of_strongest": null, "kinetic_energy_and_motion": "Al 85%"}, {"frequency_cm-1": 603, "symmetry": "T2", "area_percent_of_strongest": null, "kinetic_energy_and_motion": "O 47%, Al 36%, S 17%; bends SO₄ groups"}, {"frequency_cm-1": 618, "symmetry": "T2", "area_percent_of_strongest": null, "kinetic_energy_and_motion": "Al 48%, O 41%"}, {"frequency_cm-1": 675, "symmetry": "T2", "area_percent_of_strongest": null, "kinetic_energy_and_motion": "Al 81%, O 19%; stretches Al–O"}, {"frequency_cm-1": 887, "symmetry": "T2", "area_percent_of_strongest": null, "kinetic_energy_and_motion": "O 75%, Al 25%; stretches Al–O"}, {"frequency_cm-1": 943, "symmetry": "E", "area_percent_of_strongest": null, "kinetic_energy_and_motion": "O 90%; stretches Al–O"}, {"frequency_cm-1": 1029, "symmetry": "A1", "area_percent_of_strongest": null, "kinetic_energy_and_motion": "O 100%; stretches S–O symmetrically"}, {"frequency_cm-1": 1124, "symmetry": "T2", "area_percent_of_strongest": null, "kinetic_energy_and_motion": "O 57%, S 43%; stretches S–O antisymmetrically"}], "optical_modes_by_where_symmetry_allows_them": {"Raman": "4A1 + 6E", "Raman and infrared": "12T2", "neither Raman nor infrared": "2A2 + 8T1"}, "mean_electronic_permittivity": 2.45}, "structure": {"cell": {"a": 9.494}, "sites": [["Sr", "8c", 0.2374, 0.2374, 0.2374], ["Al", "12d", 0.25, 0.5, 0], ["S", "2a", 0, 0, 0], ["O", "8c", 0.0899, 0.0899, 0.0899], ["O", "24g", 0.1588, 0.1588, 0.4902]], "relaxed_in": "r²SCAN", "starting_structure": "a calculated one from the Open Quantum Materials Database"}, "ground_state": {"method": "r²SCAN", "program": "dft", "energy_above_hull_meV_per_atom": 9, "magnetic_order": "none"}, "notes_on_the_results": {"notes": ["By the unsettled areas, the line of largest area, at 1029 cm⁻¹ and of symmetry A1, has an efficiency of 17.2 × 10⁻⁹ per cm and steradian, and 34% of the area of all the transverse lines. Together, they have 51.1 × 10⁻⁹ per cm and steradian.", "The line at 1124 cm⁻¹ is 67% as strong as the strongest, so the calculation's error could make them change places.", "No strongest line or area counts as a value, since the structure is unstable as calculated.", "In the vibration at 1029 cm⁻¹, with the largest move of an atom taken as 0.1 Å, the first-order changes of length include +0.10 Å for S–O (1.48 Å long) and −0.10 to 0.00 Å for Sr–O (2.42 to 2.73 Å long, and changing most at 2.42).", "For the three strongest lines by the unsettled areas, the sites with at least 15% of the kinetic energy are: O1 (100%) in the A1 line at 1029 cm⁻¹; O1 (57%) and S (43%) in the T2 line at 1124 cm⁻¹; O2 (100%) in the A1 line at 373 cm⁻¹. An element's sites are numbered in the structure's order.", "An imaginary frequency means that in r²SCAN the crystal would distort along that vibration. Moving the atoms along the vibration at 53i cm⁻¹ would lower the space group to I-4, R3 or Cm, or further, depending on how its components are combined.", "Polar modes are given at their transverse frequencies, with only the Raman area that is scattered within about 15 cm⁻¹ of those. Their longitudinal and oblique waves scatter at other frequencies, up to 1155 cm⁻¹, and are left out of the lines, the total and the shares.", "An imaginary mode, T1 at 53i cm⁻¹, isn't Raman-active, and so isn't among the lines.", "Its harmonic spectrum, by frozen waves, has a mode of 62i cm⁻¹ at N, so the crystal may distort at 0 K, and all of this is for the undistorted structure.", "The remaining notes are on the crystal's structure and ground state.", "The crystal lies 9 meV per atom above another structure of this formula, in space group Aem2."]}, "run_times": {"this_property": ["r²SCAN DFPT Γ-point phonons, permittivity and Born charges with their ground state (27 atoms, 3×3×3 k-mesh, further k-points of its own for the field's response): 63 s on 16 vCPUs (AMD EPYC).", "r²SCAN DFPT Raman tensors and χ⁽²⁾ with their ground state (27 atoms, 2×2×2 k-mesh, 3×3×3 k-mesh for the density and further k-points of its own for the field's response): 41 s on 16 vCPUs (AMD EPYC).", "Together these used 28 vCPU-minutes."]}}